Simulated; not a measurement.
{"formula": "Ba4RuRe2O12", "space_group": "R-3m", "property": "refractive index and optical absorption", "method": {"name": "r²SCAN by independent particles, moved to HSE06's gap, without excitons, local fields, phonons or spin–orbit coupling", "program": "dft"}, "notes": ["The onsets share the error of HSE06's gap. In our tests on 13 compounds of Ru, Rh or Os without moments, to which it gave under 2.3 eV, HSE06's gap was always wider than the measured one, by 0.35 eV on average.", "Coordinates of k are in the reciprocal axes of the conventional cell."], "caution": "Some of these results are doubtful; see the notes after them.", "values": {"refractive_index_at_long_wavelengths": 3.2, "electronic_permittivity": 10.3, "refractive_index_at_589_nm": 2.51, "refractive_index_at_589_nm_by_polarisation": {"across c": 2.01, "along c": 3.28}, "birefringence_at_long_wavelengths": 0.089, "birefringence_at_589_nm": 1.264, "abbe_number": null, "onset_of_direct_absorption_at_1_per_μm_eV": 1.13, "onset_above_band_gap_eV": 0.02, "onset_of_direct_absorption_at_10_per_μm_eV": 1.39, "direct_absorption_at_589_nm_per_μm": 81, "efficiency_of_an_ideal_solar_cell_0.5_μm_thick_by_direct_absorption_percent": 31.5}, "structure": {"cell": {"a": 5.688, "c": 27.781}, "sites": [["Ba", "6c", 0, 0, 0.1322], ["Ba", "6c", 0, 0, 0.2906], ["Ru", "3a", 0, 0, 0], ["Re", "6c", 0, 0, 0.4175], ["O", "18h", 0.1563, 0.8437, 0.4533], ["O", "18h", 0.1606, 0.8394, 0.6242]], "relaxed_in": "r²SCAN", "starting_structure": "a guess, made by putting other elements into another crystal's structure, and relaxing or resizing it with learned potentials"}, "ground_state": {"method": "r²SCAN", "program": "dft", "energy_above_hull_meV_per_atom": 0, "magnetic_order": "none"}, "notes_on_the_results": {"notes": ["The shift to HSE06's gap, of 0.58 eV, is probably set by d or f levels. It would then be false for the other transitions, and this spectrum far from the real one.", "Every transition is moved up by 0.58 eV, which makes the least direct gap 1.11 eV, as in HSE06. That is also its band gap.", "The transition across r²SCAN's least direct gap, at the zone-boundary point k = (0, 0.5, 1), is weak: its Kane energy 2|p|²/m is 0.03 eV, as a mean over polarisations (0.05 across c and 0.00 along c). No transition at that point up to 3.0 eV higher has a mean Kane energy of 1 eV.", "Some polarisation reaches 1 per μm at 1.13 eV, and at 1.23 eV all of them do, a spread of 0.11 eV. By axis, it is first reached at 1.13 eV across c and 1.23 eV along c.", "Up to 8 eV, the mean ε₂, smoothed by 0.1 eV, has peaks of 19 at 2.0 eV, 9.7 at 4.7 eV, 5.2 at 5.9 eV and 3.8 at 7.2 eV.", "Light of 589 nm lies above the direct gap, so the index there is the real part of a complex one, which we haven't tested and which can change fast with the wavelength. The mean index doesn't rise from 656 nm to 486, where it is 3.60 and 0.39, so it has no Abbe number.", "Sunlight (AM1.5G) offers 44.0 mA/cm² above the band gap of 1.11 eV, of which a film 500 nm thick on a mirror, with no reflection at its front, absorbs 41.8. With only the radiative loss of a perfect absorber with that gap, a film's efficiency would be 31.5%. That is as uncertain as the absorption near the edge.", "The shift exceeds the gap that it corrects, so the strength of the absorption near the edge is uncertain. If p, d or f levels of Re form a band edge, spin–orbit coupling mixes them, which can brighten a weak or forbidden transition, though not one that parity forbids, and can shrink the spread between polarisations.", "Spin–orbit coupling, which is left out, narrows the least direct gap by 0.11 eV, and may move the onsets by as much.", "The remaining notes are on the crystal's structure and ground state.", "At its size, the gap in r²SCAN is typically 20 to 40% too narrow, by our tests, and can be under half the real one."], "on_the_method": {"known_error": "In our test on pyrite, in which so large a shift was set by d levels, this method put the edge of absorption over 1 eV too high."}}, "run_times": {"this_property": ["HSE06 single point with band energies (19 atoms, 64 k-points, bands at 2 k-points): 1.8 min on 16 vCPUs (Intel Xeon).", "r²SCAN single point with independent-particle optics (19 atoms, 108 k-points, 171 bands, k·p interpolation between the k-points): 58 s on 4 vCPUs (Intel Xeon).", "r²SCAN single point with independent-particle optics (19 atoms, 108 k-points, 1 k-point for the optics, 60 empty bands): 22 s on 4 vCPUs (Intel Xeon).", "Together these used 34 vCPU-minutes."]}}